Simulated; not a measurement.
{"formula": "AgGeF5", "space_group": "C2/c", "property": "spin–orbit splittings at the band edges", "method": {"name": "r²SCAN with spin–orbit coupling", "program": "dft", "known_error": "In our tests on 11 semiconductors with no atom heavier than tellurium, r²SCAN's split-off energies were typically 5% under the measured ones (in Carrier and Wei, arXiv:cond-mat/0403409), while its gaps are usually too narrow, and its spin splittings have had only one test against measurement (Sakano et al., arXiv:1205.3005)."}, "notes": ["The bands, and so the gap, were made self-consistent with spin–orbit coupling, with no atom moved.", "The crystal has an inversion, which with time reversal keeps every level twofold, so no band's spins are split.", "Coordinates of k are in the reciprocal axes of the conventional cell.", "The remaining notes are on the crystal's structure and ground state.", "r²SCAN puts Cu's and Ag's filled d levels too high, so such a compound's gap is typically 1 to 2 eV too narrow, and can close."], "caution": "The crystal's structure or ground state is in some doubt; see the notes after the results.", "structure": {"cell": {"a": 8.725, "b": 6.574, "c": 7.499, "beta": 112.76}, "sites": [["Ag", "4e", 0, 0.478, 0.25], ["Ge", "4a", 0, 0, 0], ["F", "4e", 0, 0.05, 0.25], ["F", "8f", 0.0641, 0.2564, 0.9979], ["F", "8f", 0.2082, 0.0794, 0.6059]], "relaxed_in": "r²SCAN", "starting_structure": "a calculated one from the Alexandria database"}, "values": {"r²SCAN_gap_without_the_coupling_eV": 2.57, "r²SCAN_gap_with_the_coupling_eV": 2.48, "valence_top_at": "near k = (0.4, 0, 0.2)", "conduction_bottom_at": "Γ", "valence_spin_splitting_meV": 0, "valence_spin_splitting_coefficient_α_eV_Å": 0, "conduction_spin_splitting_meV": 0, "conduction_spin_splitting_coefficient_α_eV_Å": 0}, "ground_state": {"method": "r²SCAN", "program": "dft", "energy_above_hull_meV_per_atom": 18, "magnetic_order": "none"}, "notes_on_the_results": {"notes": ["Without the coupling, neither edge is a threefold level that lies clear of the other bands, so no split-off energy is given.", "The remaining notes are on the crystal's structure and ground state.", "The crystal lies 18 meV per atom above another structure of this formula, one from Alexandria in space group C2/c too but with its atoms arranged differently."]}, "run_times": {"this_property": ["r²SCAN+SOC single point with band energies (14 atoms, 48 k-points, with a search for the band edges over many further k-points): 11 s on 16 vCPUs (AMD EPYC)."]}}